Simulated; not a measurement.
{"formula": "BaRhAuP", "space_group": "P4/nmm", "property": "electric field gradients and quadrupole couplings", "method": {"name": "r²SCAN", "program": "dft", "known_error": "These runs use's own PAW data, which differ from the ground state's."}, "notes": ["The gradients are for atoms at rest. Vzz is the tensor's principal value of largest size. A coupling is the size of eQVzz/h, for the isotope's tabulated quadrupole moment Q (Stone, IAEA, INDC(NDS)-0833, 2021).", "Spin–orbit coupling is left out, which can move the gradients at and beside Au. In our tests it moved some heavy elements' by next to nothing, and Bi's in Bi₂Se₃ by over half."], "caution": "Some of these results are doubtful; see the notes after them.", "values": {"sites": {"Ba": {"Vzz_1e21_V_per_m2": -14.6, "asymmetry": 0.0, "isotope": "137Ba", "quadrupole_coupling_size_MHz": 83.2, "highest_NQR_line_MHz": 41.6}, "Rh": {"Vzz_1e21_V_per_m2": -1.3, "asymmetry": 0.0}, "Au": {"Vzz_1e21_V_per_m2": 42.3, "asymmetry": 0.0, "Vzz_axis": "along c", "isotope": "197Au", "quadrupole_coupling_size_MHz": 559, "highest_NQR_line_MHz": 280}, "P": {"Vzz_1e21_V_per_m2": -2.75, "asymmetry": 0.0}}}, "structure": {"origin_choice": 2, "cell": {"a": 3.942, "c": 11.638}, "sites": [["Ba", "2c", 0.25, 0.25, 0.2613], ["Rh", "2a", 0.75, 0.25, 0], ["Au", "2b", 0.75, 0.25, 0.5], ["P", "2c", 0.25, 0.25, 0.8884]], "relaxed_in": "r²SCAN", "starting_structure": "a calculated one from the Alexandria database"}, "ground_state": {"method": "r²SCAN", "program": "dft", "energy_above_hull_meV_per_atom": 70, "magnetic_order": "none"}, "notes_on_the_results": {"notes": ["By Löwdin's projections in the DFT code, Au's d orbitals hold 9.71 electrons, and dxy + dx²−y² − (dxz + dyz)/2 − dz² is 0.00, with z along the axis of Vzz. These counts move charge from anions to cations, so they compare only between sites with like neighbours, and to about 0.03 electron. A positive imbalance makes Vzz more positive, but uneven p orbitals, which aren't counted, often outweigh it.", "The gradient at Au is less sure than the known error says. Those of linear gold(I) were 11 to 38% too small, and those of square-planar gold(III) up to 1.9 mm/s off, most of all where the measured one is near zero.", "At Ba, Rh and P, a coarser mesh of k-points may change the gradient by up to a quarter, or by 0.04 × 10²¹ V/m² where it is small."]}, "run_times": {"this_property": ["r²SCAN single point with electric field gradients (8 atoms, 2,250 k-points): 92 s on 4 vCPUs (Intel Xeon).", "r²SCAN single point with electric field gradients on a coarser k-mesh as a check (8 atoms, 1,014 k-points): 41 s on 4 vCPUs (Intel Xeon).", "r²SCAN single point (8 atoms, 486 k-points): 17 s on 4 vCPUs (AMD EPYC).", "Together these used 10 vCPU-minutes."]}}